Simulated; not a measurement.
{"formula": "EuGd2BeO5", "space_group": "P2_1/c", "property": "Mössbauer parameters", "of": {"nucleus": "151Eu"}, "method": {"name": "r²SCAN", "program": "dft", "known_error": "In our tests its isomer shifts missed 26 measured ones by 1.3 mm/s on average, of a range of 14."}, "notes": ["The parameters are for atoms at rest. Velocities are for the γ ray of 21.54 keV. The coupling is eQVzz, for the ground level's tabulated quadrupole moment Q of +903 mb (Stone, IAEA, INDC(NDS)-0833, 2021).", "The isomer shift is against EuF₃, from the density at the nucleus by a straight line that is fitted to the measured shifts of 26 sites. It spreads the shifts of Eu(II) about half as widely again as they are measured. For Eu(III) it has held only in oxides and a fluoride. Beside Cl and Br, r²SCAN left that ion partly divalent, and its shift 4 mm/s too low. We haven't compared this nucleus's calculated couplings with measured ones.", "Spin–orbit coupling is left out, which can move the gradients at and beside Eu and Gd. In our tests it moved some heavy elements' by next to nothing, and Bi's in Bi₂Se₃ by over half.", "The gradients are those of the magnetic state, whose order, uneven filling of the orbitals or slight distortion can give a site a gradient or an asymmetry that the structure's symmetry forbids.", "The remaining notes are on the crystal's structure and ground state.", "r²SCAN can make the volume of a compound of divalent Eu 5% too small.", "r²SCAN puts europium's filled 4f states too high, so the real gap may be much wider than r²SCAN's.", "r²SCAN can choose the wrong magnetic order, or give one to a crystal that really has none."], "caution": "The crystal's structure or ground state is in some doubt; see the notes after the results.", "values": {"sites": {"Eu": {"isomer_shift_mm_per_s": -11.7, "quadrupole_coupling_mm_per_s": 10.72, "Vzz_1e21_V_per_m2": 8.53, "asymmetry": 0.17, "Vzz_axis": "at 90° to its shortest bond (to O)"}}}, "structure": {"cell": {"a": 7.126, "b": 6.475, "c": 9.395, "beta": 90.44}, "sites": [["Eu", "4e", 0.0203, 0.0821, 0.3277], ["Gd", "4e", 0.2507, 0.5953, 0.4775], ["Gd", "4e", 0.4774, 0.083, 0.3236], ["Be", "4e", 0.2549, 0.1926, 0.5996], ["O", "4e", 0.0592, 0.1938, 0.0657], ["O", "4e", 0.269, 0.1325, 0.7747], ["O", "4e", 0.2745, 0.6658, 0.7208], ["O", "4e", 0.2707, 0.522, 0.0092], ["O", "4e", 0.4431, 0.181, 0.0687]], "relaxed_in": "r²SCAN", "starting_structure": "a measured one from the Crystallography Open Database"}, "ground_state": {"method": "r²SCAN", "program": "dft", "energy_above_hull_meV_per_atom": 0, "magnetic_order": "ferrimagnetic", "kind_of_order_is_decided_in_this_method": false}, "notes_on_the_results": {"notes": ["No hyperfine field is given, since in our tests at Eu and Gd its contact part was 3 to 8 times the whole measured field.", "The remaining notes are on the crystal's structure and ground state.", "The magnetic order is undecided, since the lowest states are too close to rank with confidence."]}, "run_times": {"this_property": ["r²SCAN single point with electric field gradients (36 atoms, 96 k-points, spin-polarised): 2.5 min on 16 vCPUs (AMD EPYC)."]}}